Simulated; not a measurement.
{"formula": "ReCl3", "space_group": "R-3m", "property": "relaxed structure and ground state", "method": {"name": "BEEF-vdW", "program": "VASP 6.6.1", "in_general": "The crystal is relaxed with density functional theory in VASP, a plane-wave PAW code, using BEEF-vdW, a nonlocal van der Waals functional that was trained on molecules, solids and surfaces, with spin. DFT starts from a learned potential's guess (PET-MAD or PET-OMat) where that lies near the starting structure, and from the starting structure too where the guess goes far. A few collinear magnetic orders are tried wherever a moment survives, and the relaxation keeps the starting symmetry unless such an order lowers it. All this is at 0 K, for perfectly ordered crystals, without zero-point energy, spin–orbit coupling or a Hubbard U. VASP gives the energies, forces and stresses, and our own optimiser moves the atoms and the cell, with the stress corrected for the finite cutoff."}, "values": {"volume_Å3_per_atom": 27.91, "density_g_per_cm3": 4.35, "formation_energy_eV_per_atom": -0.771, "band_gap_eV": 0.99, "least_direct_gap_eV": 1.02, "magnetic_order": "none"}, "structure": {"cell": {"a": 10.452, "c": 21.241}, "sites": [["Re", "18h", 0.0777, 0.9223, 0.2762], ["Cl", "18h", 0.1056, 0.8944, 0.1718], ["Cl", "18h", 0.106, 0.894, 0.3863], ["Cl", "18h", 0.1549, 0.8451, 0.722]], "relaxed_in": "BEEF-vdW", "starting_structure": "a measured one from the Crystallography Open Database", "before_relaxation": {"space_group": "R-3m", "cell": {"a": 10.33, "c": 20.36}, "sites": [["Re", "18h", 0.0803, 0.9197, 0.2738], ["Cl", "18h", 0.0957, 0.9043, 0.1622], ["Cl", "18h", 0.1041, 0.8959, 0.3898], ["Cl", "18h", 0.1585, 0.8415, 0.7213]]}}, "measured": ["Measured at an unlisted temperature: a = 10.330 Å and c = 20.360 Å (Cotton and Mague, Inorganic Chemistry 3, 1402, 1964; COD 4343759). The relaxed volume is 6.8% larger. In the measured cell, the relaxed fractional coordinates put every atom within 0.27 Å of its measured place. One Re atom's 2 nearest Re in the measured crystal lie at a mean of 2.49 Å, and in the relaxed one the same atoms lie at a mean of 2.44 Å. Either the calculation or the measurement may be at fault, since published coordinates are often much less sure than the cell."], "notes_on_the_results": {"notes": ["Relaxed ReCl₃: space group R-3m, 24 atoms in the primitive cell, 27.91 Å³ per atom, 4.35 g/cm³", "Neighbours: Re has 5 Cl at 2.27 to 2.71 Å and 2 Re at 2.44 Å. Cl1 has 1 Re at 2.27 Å. Cl2 has 2 Re at 2.40 and 2.71 Å (104° apart). Cl3 has 2 Re at 2.43 Å (60° apart).", "The strongest bonds, judged by their lengths, form layers, and the shortest contact between those is Cl–Cl at 3.75 Å.", "DFT ends in this structure both from the starting structure and from a learned potential's guess.", "Formation energy: −0.771 eV per atom, from hcp Re (space group P6_3/mmc) and Cl₂ molecules.", "Magnetism: no moments. No lower state came from starting with parallel or opposed spins.", "Band gap (BEEF-vdW): 0.99 eV, indirect, from a point near k = (0.33, 0.36, 0.16) to the zone-boundary point k = (0, 0, 1.5). The least direct gap is 1.02 eV, at a point near k = (0.33, 0.4, 0.05). Here k is in the reciprocal axes of the conventional cell."]}, "run_times": {"this_calculation": ["VASP, BEEF-vdW single point, 5 runs (24 atoms): from 74 s (3×3×3 k-mesh, light settings) to 4.0 min (4×4×4 k-mesh) on 32 vCPUs, summing to 13 min.", "The learned potential PET-OMat, finite-difference Hessian to precondition DFT's relaxation, 3 runs (24 atoms): 9 to 11 s each on 4 vCPUs (AMD EPYC), summing to 30 s.", "VASP, BEEF-vdW relaxation, 3 runs (24 atoms): from 7.0 min (50 k-points, 3 steps) to 10 min (9 k-points, 7 steps) on 32 vCPUs (AMD EPYC), summing to 25 min.", "VASP, BEEF-vdW single point with band energies (24 atoms, 50 k-points, bands at 76 k-points): 9.2 min on 32 vCPUs (Intel Xeon).", "Together these used 25 vCPU-hours."]}}